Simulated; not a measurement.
{"formula": "Ca2YNbO6", "space_group": "P2_1/c", "property": "refractive index and optical absorption", "method": {"name": "r²SCAN by independent particles, moved to HSE06's gap, without excitons, local fields, phonons or spin–orbit coupling", "program": "our DFT code", "known_error": "In our tests on 54 crystals with direct gaps over 1.2 eV, it missed the refractive index measured below the gap by 3% on average, while Abbe numbers were about a quarter too high, and absorption near the edge was often only half the measured."}, "notes": ["The onsets share the error of HSE06's gap. In our tests on 35 oxides of early transition metals to which it gave over 4 eV, HSE06's gap was always wider than the measured one, mostly an edge of absorption, by 1.0 eV on average.", "The remaining notes are on the crystal's structure and ground state.", "In a wide-gap oxide of Ti, V, Nb, Ta, Mo or W, the gap in r²SCAN is typically 0 to 15% below the measured edge of absorption, by our tests."], "structure": {"cell": {"a": 5.582, "b": 5.817, "c": 9.787, "beta": 124.66}, "sites": [["Ca", "4e", 0.2618, 0.0546, 0.7465], ["Y", "2a", 0, 0, 0], ["Nb", "2d", 0.5, 0, 0.5], ["O", "4e", 0.1531, 0.0489, 0.2666], ["O", "4e", 0.2655, 0.6835, 0.0548], ["O", "4e", 0.3877, 0.2148, 0.0663]], "relaxed_in": "r²SCAN", "starting_structure": "a calculated one from the Materials Project"}, "values": {"refractive_index_at_long_wavelengths": 2.01, "electronic_permittivity": 4.06, "refractive_index_at_589_nm": 2.06, "refractive_index_at_589_nm_by_polarisation": {"at 54° from c": 2.04, "along b": 2.07, "at 19° from a": 2.07}, "birefringence_at_long_wavelengths": 0.021, "birefringence_at_589_nm": 0.023, "abbe_number": 32, "onset_of_direct_absorption_at_1_per_μm_eV": 5.24, "onset_above_band_gap_eV": 0.2, "onset_of_direct_absorption_at_10_per_μm_eV": 5.35, "direct_absorption_at_589_nm_per_μm": 0, "efficiency_of_an_ideal_solar_cell_0.5_μm_thick_by_direct_absorption_percent": 0.0}, "ground_state": {"method": "r²SCAN", "program": "our DFT code", "energy_above_hull_meV_per_atom": 10, "magnetic_order": "none"}, "notes_on_the_results": {"notes": ["Every transition is moved up by 1.05 eV, which makes the least direct gap 5.11 eV, as in HSE06. The band gap in HSE06 is 5.04 eV, and without phonons nothing is absorbed between the two.", "The transition across r²SCAN's least direct gap, at Γ, is weak: its Kane energy 2|p|²/m is 0.42 eV, as a mean over polarisations. The first transition at that point whose mean Kane energy is 1 eV or more lies 0.23 eV higher.", "Some polarisation reaches 1 per μm at 5.16 eV, and at 5.32 eV all of them do, a spread of 0.15 eV. The first polarisation lies along b and the last at 46° from a, 90° apart.", "Up to 12 eV, the mean ε₂, smoothed, has peaks of 6.6 at 6.2 eV, 5.5 at 9.4 eV and 5.0 at 11.1 eV.", "The remaining notes are on the crystal's structure and ground state.", "An estimate puts this formula's other structure higher. It rests on a stored DFT result in VASP's r²SCAN, shifted by a fit to the scale of our DFT code's r²SCAN. Only the shift depends on a structure that a learned potential relaxed."]}, "run_times": {"this_property": ["Our DFT code, HSE06 single point with band energies (20 atoms, 24 k-points, bands at 5 k-points): 17 s on 16 vCPUs (AMD EPYC).", "Our DFT code, r²SCAN single point with independent-particle optics, 2 runs (20 atoms, 72 k-points): 30 s (1 k-point for the optics, 74 empty bands) and 9.8 min (98 empty bands) on 4 vCPUs (AMD EPYC).", "Together these used 46 vCPU-minutes."]}}